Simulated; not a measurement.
{"formula": "VZn2Al8", "space_group": "C2/m", "property": "plasma frequency and Fermi velocity", "method": {"name": "r²SCAN", "program": "The DFT code and BoltzTraP2 26.3.1", "known_error": "In our tests on 28 metals, its plasma frequencies missed the measured ones by 13% in the median and were mostly too high, most of all in the magnets Fe and FeSn, at 1.7 and 2.6 times the measured."}, "notes": ["BoltzTraP2 interpolated the bands from 15082 irreducible k-points. The sums over the Fermi surface are at 300 K, without spin–orbit coupling, averaged over magnetic domains. The plasma frequency is Drude's, unscreened. All electrons are taken to have one mean free path λ, which isn't calculated. Correlations that make electrons heavier are left out.", "These are the figures of the magnetic order that is given, and can change much with that order.", "The remaining notes are on the crystal's structure and ground state.", "r²SCAN can give a metal moments that are too large, or that the real one lacks, and can choose the wrong order."], "structure": {"cell": {"a": 14.197, "b": 3.84, "c": 6.393, "beta": 103.45}, "sites": [["V", "2a", 0, 0, 0], ["Zn", "4i", 0.28, 0, 0.3839], ["Al", "4i", 0.0918, 0, 0.4337], ["Al", "4i", 0.1804, 0, 0.9001], ["Al", "4i", 0.3637, 0, 0.8318], ["Al", "4i", 0.4559, 0, 0.2748]], "relaxed_in": "r²SCAN", "starting_structure": "a calculated one from the Alexandria database"}, "values": {"plasma_frequency_eV": 4.22, "rms_fermi_velocity_1e5_m_per_s": 5.41, "resistivity_times_mean_free_path_1e-16_ohm_m2": 16.7, "lowest_plasma_frequency_eV": 3.64, "highest_plasma_frequency_eV": 4.5, "resistivity_times_mean_free_path_along_best_axis_1e-16_ohm_m2": 14.8, "resistivity_times_mean_free_path_along_worst_axis_1e-16_ohm_m2": 20.1}, "ground_state": {"method": "r²SCAN", "program": "dft", "energy_above_hull_meV_per_atom": 62, "magnetic_order": "antiferromagnetic"}, "notes_on_the_results": {"notes": ["The plasma frequency is 4.50 eV at 3° from a, 4.48 along b and 3.64 at 3° from the normal to the ab plane, with a root mean square of 4.22. On their own k-mesh, these sums have 0.36 states per eV and atom at the Fermi level.", "The resistivity times λ is 14.8 × 10⁻¹⁶ Ω m² at 4° from a, 16.0 along b and 20.1 at 4° from the normal to the ab plane, with a harmonic mean of 16.7."]}, "run_times": {"this_property": ["r²SCAN single point with band energies, 43 runs (22 atoms, 280 k-points, spin-polarised): from 64 s (bands at 320 k-points) to 3.4 min (bands at 754 k-points) on 16 vCPUs (Intel Xeon), summing to 82 min.", "BoltzTraP2, band interpolation and Boltzmann transport, 4 runs (22 atoms, 18 bands): from 6 s (122 irreducible k-points) to 42 s (2,466 irreducible k-points) on 4 vCPUs (AMD EPYC), summing to 65 s.", "BoltzTraP2, band interpolation and Boltzmann transport, 2 runs (22 atoms, 18 bands): 2.4 min (7,044 irreducible k-points) and 11 min (15,082 irreducible k-points) on 32 vCPUs.", "Together these used 29 vCPU-hours."]}}